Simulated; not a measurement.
{"defect": "C in place of Si (an antisite)", "place": "0.9 Å into the 4H-SiC from interface 1, 4H-SiC(11-20) under nitrided SiO₂", "stack": "nitrided SiO₂ on 4H-SiC(11-20)", "series": ["C on the Si site of 4H-SiC in a stack of nitrided SiO₂ on 4H-SiC(11-20), by its depth at interface 1, 4H-SiC(11-20) under nitrided SiO₂"], "model": "The clean cell has 251 atoms and is 10.7 × 10.1 Å in the plane. It repeats 15 Å of 4H-SiC and 12 Å of amorphous SiO₂, with no vacuum. In the plane the 4H-SiC has r²SCAN's lattice constant (a = 3.078 Å). The film is one small, fully bonded network of about 2.3 g/cm³, which stands in for the glass. Each face has seven Si–O and one C–Si bonds to the film, with six threefold N atoms in place of C. The cell is one of 48 networks that were annealed by switching bonds under a model of springs, with four H atoms on chosen sorts of site. The learned potential PET-MAD relaxed the lowest, and r²SCAN chose among eight for a low energy, a clean gap, a small field in the channel and a usual density. The cell was aged until 47 anneals and pushes with PET-MAD proposed nothing that r²SCAN put 0.01 eV lower. r²SCAN then relaxed its atoms and its period. A real interface has many local structures, and this is only one.", "method": "Plane-wave PAW DFT in our DFT code, with waves that fade out about a cutoff of 510 eV and end at 561, the one k-point (¼, ¼, ¼) and 0.01 eV of Gaussian smearing. The meta-GGA r²SCAN and the screened hybrid HSE06 each relaxed all the atoms, at a fixed lattice. The learned potential PET-MAD, which knows no charge, relaxed 48 starts near this site and proposed 15 forms. Rough neutral single points, and then the relaxed states' orbitals, suggested which charges could be stable with the Fermi level between about -1.6 and 4.7 eV on HSE06's scale below. No charge past ±4 was tried, nor past ±2 in a cell that differs from the clean one only by an O atom or an added H. r²SCAN relaxed the likeliest forms, and some that were built by rule, with the charge +4, +3, +2, +1, 0, −1 or −2. In each charge that it held, it also relaxed any new form among the lowest two that another learned potential found from those forms and 32 or more distortions. That search had two rounds, whose starts and forms are counted together, repeats included. The second had more and other distortions, and handed up to twice as many forms to r²SCAN. HSE06 relaxed the lowest of them and further starts, with the charge +2, +1, 0, −1 or −2. Each charge's lowest state was then solved again, in every functional, with a free spin and a search for lower electronic states. A charge counts only if it stays at the defect. Its periodic images are removed by this study's own solution of Komsa and Pasquarello's model, with a Gaussian charge and a fitted dipole between layers of calculated permittivity, lined up at the far atoms. As a check, HSE06 relaxed each state again in a cell of twice the area, without that search. A layer's band edges are calculated apart, in the same functional on a k-mesh, and lined up by the potential at its inner atoms. They are the bulk material's, and lack a thin layer's confinement, though a monolayer's are those of the lone sheet. A crystal's have r²SCAN's shift from spin–orbit coupling, which nothing else has, and a glass's lie in the tails of its bands. No energy has vibrations or temperature.", "known_errors": "Against 10 measured levels of dangling bonds at Si and SiC under SiO₂, HSE06 was 0.58 eV off on average (28% of the gap). That failed our check, as it did no better between like cases than predicting no change. On Si its +1/0 levels were on average 0.31 eV too low (28%), and its 0/−1 levels 0.13 eV too high (12%). On SiC those of a C adatom over a second-layer C, which may not be the measured centre, were 2.01 eV too high (62%). On the hollow site, which was tried afterwards, its +1/0 level was 0.43 eV too low (13%), and its 0/−1 level 0.92 eV too high (28%). Against 46 measured levels of main-group defects in bulk crystals, placed in the middle of such stacks' channels, HSE06 gave a value for 43, and was 0.13 eV off on average (7% of the gap). That missed our marks, but beat predicting no change between like cases. Against 24 measured levels of transition metals placed likewise, HSE06 was 0.18 eV off on average (13% of the gap). That passed our check. Against 9 measured levels in insulators, which are less surely assigned, HSE06 gave a value for 7, and was 0.54 eV off on average (8% of the insulator's calculated gap), mostly too low. That missed our marks, but beat predicting no change between like cases. Against 36 measured valence offsets at insulators, HSE06 was 0.73 eV off on average (36% of their size), mostly too low. That missed our marks, but beat predicting no change between like cases. HSE06's isotropic hyperfine couplings were a median of 22% from 9 measured ones. That missed our marks, but beat predicting no change between like cases. A 4×4 k-mesh moved r²SCAN's formation energies of seven defects by up to 0.03 eV (about 1%) in a stack on Si that is 12 Å wide, and a Si vacancy's by 0.18 eV (about 5%) in one of 11 Å. The search for forms had one round unless the method says two, and it can miss a lower one, above all in a glass. After one round, a harder search put some charge over 0.1 eV lower in r²SCAN in 18 of 70 random defects, by 0.55 eV on average (19% of those formation energies) and up to 1.3. After two, a third round did so in 8 of 50 others, by 0.47 eV on average (23% of those formation energies) and up to 1.0. A state with fewer than two unpaired electrons had our DFT code's light search for lower electronic states, and its standard one lowered none of 180 such states. In 139 defects, VASP's r²SCAN levels on the same structures differed by 0.02 eV on average (0.8% of the first layer's HSE06 gap).", "notes": ["At a level outside the gap of 4H-SiC, one of the two charges would in time give its carrier to those bands. It stays at the defect here, since this thin cell's gap is wider or its own atoms hold it."], "conventions": "Edges, levels and orbitals count from each functional's own valence edge of 4H-SiC, where that layer comes nearest to the defect. A formation energy has the Fermi level there, and exchanges atoms with graphite and Si. A solid element has its r²SCAN structure, a dense k-mesh, and no spin unless it's Cr, Mn, Fe, Co or Ni. Atoms keep their numbers in the clean stack. The near atoms' places count from the defect's centre, with z across the layers. Each is at its periodic image nearest that, so a bond may cross the cell's edge. An IAO charge is an atom's charge in our DFT code's intrinsic atomic orbitals. A distortion includes any shift of whole layers against each other, which so small a cell can exaggerate.", "the_site_in_the_clean_stack_in_HSE06": {"atoms": [{"atom": "Si159", "bonds_angstrom": ["O 1.645", "N 1.754", "N 1.765", "C 1.870"], "bond_angles_degrees": [105.1, 105.2, 106.7, 107.5, 114.8, 116.4], "iao_charge": 1.49}]}, "band_edges_eV": {"HSE06": {"4H-SiC": {"valence": 0.0, "conduction": 3.13}, "amorphous SiO₂": {"valence": -2.53, "conduction": 4.94}}, "HISS": {"4H-SiC": {"valence": 0.0, "conduction": 3.67}, "amorphous SiO₂": {"valence": -2.92, "conduction": 5.62}}, "TASK": {"4H-SiC": {"valence": 0.0, "conduction": 2.96}, "amorphous SiO₂": {"valence": -2.37, "conduction": 6.13}}, "r²SCAN": {"4H-SiC": {"valence": 0.0, "conduction": 2.6}, "amorphous SiO₂": {"valence": -2.12, "conduction": 4.24}}, "G₀W₀ from HSE06, in the bulk crystal, on HSE06's scale, with no like correction to the defect's levels": {"known_error": "G₀W₀'s edges aren't shown to be better than the hybrids'. It has no vertex terms or vibrations, its gap of Si is 1.41 eV, or 26% over the 1.12 measured at room temperature, and a start from r²SCAN made seven crystals' gaps 6 to 15% narrower.", "4H-SiC": {"valence": -0.68, "conduction": 3.01}}}, "lowest held charges as the Fermi level rises through the gap of 4H-SiC": {"HSE06": ["+1", "0"], "HISS": ["+1", "0", "−1"], "TASK": ["0"], "r²SCAN": ["0"]}, "charge_transition_levels": [{"charges": "+2/+1", "eV": {"HSE06": -0.43, "HISS": -0.47}, "against 4H-SiC": {"under the valence edge": ["HSE06", "HISS"]}, "in_HSE06": {"both_charges_can_be_the_lowest": true, "mass_weighted_distortion_angstrom_root_u": 1.0, "from the edges of 4H-SiC, eV": {"over_valence": -0.43, "under_conduction": 3.56}, "from the edges of amorphous SiO₂, eV": {"over_valence": 2.11, "under_conduction": 5.37}, "at the fixed atoms of charge +2": {"vertical_level_eV": -0.11, "relaxation_energy_eV": 0.32}, "eV in a cell of twice the area": -0.52}}, {"charges": "+1/0", "eV": {"HSE06": 0.01, "HISS": 0.33, "TASK": -0.16, "r²SCAN": -0.21}, "against 4H-SiC": {"in the gap": ["HSE06", "HISS"], "under the valence edge": ["TASK", "r²SCAN"]}, "in_HSE06": {"both_charges_can_be_the_lowest": true, "mass_weighted_distortion_angstrom_root_u": 3.0, "note": "The two charges differ in their bonds, so the distortion and any relaxation energy include that rebonding, which may have a barrier.", "from the edges of 4H-SiC, eV": {"over_valence": 0.01, "under_conduction": 3.12}, "from the edges of amorphous SiO₂, eV": {"over_valence": 2.55, "under_conduction": 4.92}, "at the fixed atoms of charge +1": {"vertical_level_eV": 1.8, "relaxation_energy_eV": 1.79}, "eV in a cell of twice the area": 0.02}}, {"charges": "0/−1", "eV": {"HSE06": 3.42, "HISS": 3.66, "TASK": 2.97, "r²SCAN": 2.84}, "against 4H-SiC": {"over the conduction edge": ["HSE06", "TASK", "r²SCAN"], "in the gap": ["HISS"]}, "in_HSE06": {"both_charges_can_be_the_lowest": true, "mass_weighted_distortion_angstrom_root_u": 4.7, "note": "The two charges differ in their bonds, so the distortion and any relaxation energy include that rebonding, which may have a barrier.", "from the edges of 4H-SiC, eV": {"over_valence": 3.42, "under_conduction": -0.28}, "from the edges of amorphous SiO₂, eV": {"over_valence": 5.95, "under_conduction": 1.52}, "at the fixed atoms of charge −1": {"vertical_level_eV": 2.22, "relaxation_energy_eV": 1.19}, "eV in a cell of twice the area": 3.37}}, {"charges": "−1/−2", "eV": {"HSE06": 3.84, "HISS": 4.51, "TASK": 3.23, "r²SCAN": 3.37}, "against 4H-SiC": {"over the conduction edge": ["HSE06", "HISS", "TASK", "r²SCAN"]}, "in_HSE06": {"both_charges_can_be_the_lowest": true, "mass_weighted_distortion_angstrom_root_u": 7.3, "note": "The two charges differ in their bonds, so the distortion and any relaxation energy include that rebonding, which may have a barrier.", "from the edges of 4H-SiC, eV": {"over_valence": 3.84, "under_conduction": -0.71}, "from the edges of amorphous SiO₂, eV": {"over_valence": 6.38, "under_conduction": 1.1}, "at the fixed atoms of charge −2": {"vertical_level_eV": 2.14, "relaxation_energy_eV": 1.7}, "eV in a cell of twice the area": 3.98}}], "U = E(q+1) + E(q−1) − 2E(q), in eV, by q": {"+1": {"HSE06": 0.44, "HISS": 0.79}, "0": {"HSE06": 3.4, "HISS": 3.33, "TASK": 3.13, "r²SCAN": 3.05}, "−1": {"HSE06": 0.42, "HISS": 0.85, "TASK": 0.26, "r²SCAN": 0.53}}, "charge_states": [{"charge": "+2", "formation_energy_eV": {"HSE06": 5.92, "HISS": 6.01}, "in_HSE06": {"net_spin_moment_mu_B": 0, "atoms": [{"atom": "C252", "bonds_angstrom": {"O246": 1.329, "N152": 1.377, "N160": 1.379}, "bond_angles_degrees": [117.1, 117.2, 125.7], "iao_charge": 0.55}], "new_bonds_angstrom": {"N152–C252": 1.38, "N160–C252": 1.38, "O246–C252": 1.33}, "largest_move_of_a_host_atom_angstrom": {"within 5 Å": 0.43, "beyond": 0.31}, "localised_orbitals": [{"eV": -0.11, "spin": "both", "filling": 0.0, "share_on_the_near_atoms": 0.61, "largest_shares": {"C140": 0.47, "C114": 0.08}}], "included_correction_for_periodic_images_eV": 0.2, "near_atoms_angstrom": {"C252": [-0.32, 0.25, 0.41], "O246": [0.56, -0.4, 1.15], "N152": [-1.44, -0.46, 0.0], "N160": [-0.03, 1.55, 0.08], "C140": [1.1, -0.69, -1.6], "Si174": [0.95, -2.07, 1.59], "Si151": [-1.68, -2.31, 0.22], "Si127": [-0.04, 0.08, -2.87], "Si141": [-2.62, 0.11, -1.29], "Si143": [-0.95, 2.51, -1.24], "Si147": [1.61, 2.48, 0.38], "Si139": [0.9, -2.55, -1.34], "Si133": [2.76, 0.07, -1.25], "C158": [0.05, -3.03, 0.28], "C120": [-1.79, -0.57, -2.81], "C128": [-0.04, 1.94, -2.78], "C134": [2.62, 1.91, -1.13]}}, "change of HSE06's formation energy in a cell of twice the area, eV": 0.08}, {"charge": "+1", "formation_energy_eV": {"HSE06": 5.49, "HISS": 5.54, "r²SCAN": 5.91}, "in_HSE06": {"net_spin_moment_mu_B": 1, "atoms": [{"atom": "C252", "bonds_angstrom": {"O246": 1.329, "N152": 1.377, "N160": 1.383}, "bond_angles_degrees": [116.8, 117.5, 125.6], "iao_charge": 0.56}, {"atom": "C140", "bonds_angstrom": {"Si133": 1.84, "Si139": 1.842, "Si127": 1.855}, "bond_angles_degrees": [114.4, 117.0, 117.5], "iao_charge": -0.86, "iao_charge_in_the_clean_stack": -1.12}], "new_bonds_angstrom": {"N152–C252": 1.38, "N160–C252": 1.38, "O246–C252": 1.33}, "largest_move_of_a_host_atom_angstrom": {"within 5 Å": 0.4, "beyond": 0.29}, "hirshfeld_spins": {"C140": 0.56}, "hyperfine_couplings_MHz": [{"atom": "C140", "isotope": "C-13", "isotropic": 79.2, "principal_values": [14.1, 14.2, 209.4]}, {"atom": "Si133", "isotope": "Si-29", "isotropic": 36.0, "principal_values": [34.5, 35.8, 37.8]}, {"atom": "C114", "isotope": "C-13", "isotropic": 23.8, "principal_values": [18.3, 18.5, 34.5]}, {"atom": "Si127", "isotope": "Si-29", "isotropic": 33.0, "principal_values": [31.9, 32.7, 34.3]}], "localised_orbitals": [{"eV": 1.71, "spin": "down", "filling": 0.0, "share_on_the_near_atoms": 0.72, "largest_shares": {"C140": 0.51}}], "included_correction_for_periodic_images_eV": 0.1, "near_atoms_angstrom": {"C252": [-0.35, 0.24, 0.42], "O246": [0.51, -0.4, 1.21], "N152": [-1.46, -0.46, 0.02], "N160": [-0.05, 1.55, 0.1], "C140": [1.06, -0.7, -1.51], "Si174": [0.93, -2.07, 1.58], "Si127": [0.0, 0.04, -2.84], "Si151": [-1.68, -2.31, 0.22], "Si141": [-2.62, 0.1, -1.29], "Si143": [-0.94, 2.5, -1.24], "Si147": [1.6, 2.47, 0.37], "Si139": [0.89, -2.52, -1.32], "Si133": [2.73, 0.03, -1.28], "C158": [0.03, -3.05, 0.29], "C128": [-0.04, 1.93, -2.77], "C120": [-1.78, -0.57, -2.81], "C134": [2.62, 1.9, -1.13]}}, "change of HSE06's formation energy in a cell of twice the area, eV": -0.01, "higher_forms_without_the_electronic_search": {"HSE06": [{"eV_higher": 0.07, "net_spin_moment_mu_B": 1, "new_bonds_angstrom": {"C140–C252": 1.47, "N152–C252": 1.37, "O246–C252": 1.32}}], "r²SCAN": [{"eV_higher": 0.12, "net_spin_moment_mu_B": 1, "new_bonds_angstrom": {"C140–C252": 1.47, "N152–C252": 1.38, "O246–C252": 1.33}}, {"eV_higher": 0.6, "net_spin_moment_mu_B": 1, "new_bonds_angstrom": {"C140–C252": 1.49, "N160–C252": 1.41, "O246–C252": 1.32}}]}}, {"charge": "0", "formation_energy_eV": {"HSE06": 5.5, "HISS": 5.87, "r²SCAN": 5.7}, "in_HSE06": {"net_spin_moment_mu_B": 0, "atoms": [{"atom": "C252", "bonds_angstrom": {"O246": 1.414, "N152": 1.53, "N160": 1.573, "C140": 1.579}, "bond_angles_degrees": [107.4, 107.8, 109.0, 109.7, 110.3, 112.4], "iao_charge": 0.47}], "new_bonds_angstrom": {"C140–C252": 1.58, "N152–C252": 1.53, "N160–C252": 1.57, "O246–C252": 1.41}, "largest_move_of_a_host_atom_angstrom": {"within 5 Å": 0.35, "beyond": 0.24}, "included_correction_for_periodic_images_eV": 0.0, "near_atoms_angstrom": {"C252": [0.0, 0.0, 0.0], "O246": [0.59, -0.5, 1.19], "N152": [-1.43, -0.55, -0.07], "N160": [0.03, 1.57, 0.03], "C140": [0.84, -0.54, -1.22], "Si174": [0.97, -2.09, 1.57], "Si127": [-0.02, 0.05, -2.82], "Si151": [-1.67, -2.3, 0.2], "Si141": [-2.59, 0.06, -1.27], "Si143": [-0.9, 2.47, -1.22], "Si139": [0.85, -2.47, -1.28], "Si147": [1.57, 2.46, 0.33], "Si133": [2.67, 0.04, -1.25], "C158": [0.03, -3.09, 0.3], "C128": [-0.04, 1.93, -2.81], "C120": [-1.8, -0.57, -2.85], "C134": [2.64, 1.91, -1.15]}}, "change of HSE06's formation energy in a cell of twice the area, eV": -0.01, "higher_forms_without_the_electronic_search": {"r²SCAN": [{"eV_higher": 2.29, "net_spin_moment_mu_B": 0, "new_bonds_angstrom": {"Si133–C252": 2.05, "C140–N152": 1.54, "C140–C252": 1.48, "N160–C252": 1.57, "O246–C252": 1.46}, "broken_bonds_angstrom": {"Si133–C140": 2.84}}]}}, {"charge": "−1", "formation_energy_eV": {"HSE06": 8.92, "HISS": 9.53, "r²SCAN": 8.54}, "in_HSE06": {"net_spin_moment_mu_B": 1, "atoms": [{"atom": "C252", "bonds_angstrom": {"O246": 1.385, "N152": 1.443, "C140": 1.515}, "bond_angles_degrees": [114.6, 114.7, 119.6], "iao_charge": 0.27}], "new_bonds_angstrom": {"C140–C252": 1.52, "N152–C252": 1.44, "O246–C252": 1.38}, "largest_move_of_a_host_atom_angstrom": {"within 5 Å": 0.43, "beyond": 0.14}, "hirshfeld_spins": {"C252": 0.53, "O246": 0.08}, "hyperfine_couplings_MHz": [{"atom": "C252", "isotope": "C-13", "isotropic": 307.8, "principal_values": [232.2, 232.5, 458.6]}, {"atom": "Si139", "isotope": "Si-29", "isotropic": -55.1, "principal_values": [-64.8, -50.5, -50.1]}, {"atom": "O246", "isotope": "O-17", "isotropic": -36.8, "principal_values": [-56.4, -28.2, -25.7]}, {"atom": "N160", "isotope": "N-14", "isotropic": 20.0, "principal_values": [17.5, 17.7, 24.9]}], "localised_orbitals": [{"eV": 0.59, "spin": "up", "filling": 1.0, "share_on_the_near_atoms": 0.69, "largest_shares": {"N160": 0.47}}, {"eV": 0.75, "spin": "down", "filling": 1.0, "share_on_the_near_atoms": 0.7, "largest_shares": {"N160": 0.52}}, {"eV": 2.53, "spin": "up", "filling": 1.0, "share_on_the_near_atoms": 0.86, "largest_shares": {"C252": 0.41, "N160": 0.1, "N152": 0.08, "O246": 0.07}}], "included_correction_for_periodic_images_eV": 0.1, "near_atoms_angstrom": {"C252": [-0.08, -0.4, 0.01], "O246": [0.52, -0.71, 1.22], "C140": [0.81, -0.6, -1.2], "N152": [-1.48, -0.73, -0.07], "N160": [0.0, 2.26, 0.16], "Si127": [-0.04, 0.07, -2.78], "Si133": [2.61, 0.07, -1.2], "Si141": [-2.59, 0.06, -1.24], "Si174": [0.95, -2.27, 1.57], "Si139": [0.85, -2.51, -1.31], "Si151": [-1.72, -2.45, 0.18], "Si143": [-0.88, 2.61, -1.19], "Si147": [1.58, 2.67, 0.34], "C158": [0.01, -3.17, 0.25], "C128": [-0.05, 1.95, -2.79], "C120": [-1.81, -0.56, -2.84], "C134": [2.61, 1.95, -1.14]}}, "change of HSE06's formation energy in a cell of twice the area, eV": -0.06, "higher_forms_without_the_electronic_search": {"r²SCAN": [{"eV_higher": 0.42, "net_spin_moment_mu_B": 1, "new_bonds_angstrom": {"C140–C252": 1.51, "N160–C252": 1.46, "O246–C252": 1.39}}, {"eV_higher": 0.48, "net_spin_moment_mu_B": 1, "new_bonds_angstrom": {"C140–C252": 1.53, "N152–C252": 1.47, "N160–C252": 1.48}}]}}, {"charge": "−2", "formation_energy_eV": {"HSE06": 12.76, "HISS": 14.05, "r²SCAN": 11.91}, "in_HSE06": {"net_spin_moment_mu_B": 0, "atoms": [{"atom": "C252", "bonds_angstrom": {"N152": 1.514, "N160": 1.533, "C140": 1.559, "Si127": 2.094}, "bond_angles_degrees": [59.8, 112.4, 114.5, 115.3, 118.4, 120.9], "iao_charge": -0.07}], "new_bonds_angstrom": {"Si127–C252": 2.09, "C140–C252": 1.56, "N152–C252": 1.51, "N160–C252": 1.53}, "largest_move_of_a_host_atom_angstrom": {"within 5 Å": 0.52, "beyond": 0.46}, "localised_orbitals": [{"eV": 2.33, "spin": "both", "filling": 1.0, "share_on_the_near_atoms": 0.8, "largest_shares": {"C252": 0.3, "C140": 0.09, "N152": 0.08, "Si127": 0.07}}], "included_correction_for_periodic_images_eV": 0.29, "near_atoms_angstrom": {"C252": [-0.31, 0.31, -0.61], "N152": [-1.47, -0.5, -0.08], "C140": [0.87, -0.51, -1.21], "N160": [-0.01, 1.71, -0.05], "O246": [0.96, -0.75, 1.9], "Si127": [-0.1, 0.14, -2.68], "Si151": [-1.6, -2.23, 0.24], "Si139": [0.85, -2.4, -1.21], "Si141": [-2.59, 0.11, -1.29], "Si133": [2.64, 0.05, -1.2], "Si147": [1.53, 2.5, 0.3], "Si143": [-0.93, 2.53, -1.28], "C158": [0.07, -3.07, 0.35], "Si174": [1.13, -2.27, 1.79], "C120": [-1.84, -0.55, -2.87], "C134": [2.62, 1.93, -1.16], "C128": [-0.04, 2.02, -2.86]}}, "change of HSE06's formation energy in a cell of twice the area, eV": 0.08, "higher_forms_without_the_electronic_search": {"HSE06": [{"eV_higher": 0.28, "net_spin_moment_mu_B": 0, "new_bonds_angstrom": {"C140–C252": 1.48, "N152–C252": 1.42, "O246–C252": 1.39}}], "r²SCAN": [{"eV_higher": 0.12, "net_spin_moment_mu_B": 0, "new_bonds_angstrom": {"C140–C252": 1.49, "N152–C252": 1.44, "O246–C252": 1.4}}, {"eV_higher": 0.27, "net_spin_moment_mu_B": 0, "new_bonds_angstrom": {"Si133–C252": 2.03, "C140–C252": 1.57, "N160–C252": 1.55, "O246–C252": 1.45}}]}}], "to_add_to_HSE06's_formation_energies_eV": {"with Si from 4H-SiC that is in equilibrium with the element C": -0.55, "with C from 4H-SiC that is in equilibrium with the element Si": 0.55}, "charges_tried_and_not_held": {"TASK": {"+2": "a hole lay in the stack's own filled states, wholly or in part"}, "r²SCAN": {"+4": "a hole lay in the stack's own filled states, wholly or in part", "+3": "a hole lay in the stack's own filled states, wholly or in part", "+2": "a hole lay in the stack's own filled states, wholly or in part"}}, "agreement_of_the_functionals": {"formation_energies_of_one_sign": "5 of 5"}, "run_times": ["r²SCAN relaxation in our DFT code, 29 runs (251 atoms): 35 to 704 s each on 16 vCPUs (AMD EPYC, AMD EPYC 9755, Intel Xeon, Intel Xeon 6975P-C).", "search of the defect's forms with the learned potential PET-MAD, 2 runs (251 atoms): 259 to 487 s each on 16 vCPUs (AMD EPYC).", "r²SCAN single point with a search for lower states in our DFT code, 7 runs (251 atoms): 76 to 393 s each on 16 vCPUs (AMD EPYC, Intel Xeon, Intel Xeon 6975P-C).", "r²SCAN rough single points on the proposed forms in our DFT code, 3 runs (251 atoms): 41 to 63 s each on 16 vCPUs (AMD EPYC).", "relaxations with a learned potential, and not DFT, 10 runs (251 atoms): 6 to 13 s each on one shared H100.", "HSE06 relaxation in our DFT code, 8 runs (251 atoms): 246 to 877 s each on 16 vCPUs (AMD EPYC, AMD EPYC 9755, Intel Xeon, Intel Xeon 6975P-C).", "HSE06 single point with a search for lower states in our DFT code (251 atoms): 25 s on one H200.", "HSE06 single point with a search for lower states in our DFT code, 9 runs (251 atoms): 27 to 40 s each on one H100.", "HISS single point with a search for lower states in our DFT code, 5 runs (251 atoms): 42 to 51 s each on one H100.", "HISS single point with a search for lower states in our DFT code (251 atoms): 45 s on one H200.", "TASK single point with a search for lower states in our DFT code, 5 runs (251 atoms): 10 to 18 s each on one H100.", "TASK single point with a search for lower states in our DFT code (251 atoms): 71 s on 16 vCPUs (AMD EPYC).", "r²SCAN relaxation in our DFT code (251 atoms): 11 s on one H100.", "HSE06 relaxation in our DFT code (502 atoms): 31 s on one H200.", "HSE06 relaxation in our DFT code, 5 runs (502 atoms): 28 to 60 s each on one H100."]}